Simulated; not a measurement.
{"formula": "YbPdGe", "space_group": "Imm2", "property": "band gap", "method": {"name": "HSE06, without phonons or spin–orbit coupling", "program": "dft", "known_error": "In our tests HSE06 closed several narrow gaps, of up to 0.3 eV, and an optical one of 0.75 eV. A zero can also be false where the real crystal has a lower symmetry."}, "notes": ["The remaining notes are on the crystal's structure and ground state.", "A real form can lie above another if it is made at high pressure or temperature. DFT can also misrank two forms, as r²SCAN puts rutile above anatase, and hcp Co above bcc.", "r²SCAN binds trivalent Yb too weakly, by about 0.6 eV for each Yb atom beyond its usual error, and divalent YbCl₂ by 0.4, in our tests against measurement. It also puts Yb's filled 4f levels too high, which narrows the gap of a compound of divalent Yb or closes it."], "caution": "Some of these results are doubtful; see the notes after them.", "structure": {"cell": {"a": 4.386, "b": 21.026, "c": 7.515}, "sites": [["Yb", "2a", 0, 0, 0], ["Yb", "2b", 0, 0.5, 0.0888], ["Yb", "4d", 0, 0.1652, 0.0912], ["Yb", "4d", 0, 0.3323, 1.0003], ["Pd", "4d", 0, 0.0711, 0.3794], ["Pd", "4d", 0, 0.2316, 0.7127], ["Pd", "4d", 0, 0.3962, 0.3774], ["Ge", "4d", 0, 0.0988, 0.7079], ["Ge", "4d", 0, 0.2669, 0.3846], ["Ge", "4d", 0, 0.4369, 0.7066]], "relaxed_in": "r²SCAN", "starting_structure": "a calculated one from the Materials Project"}, "values": {"band_gap_eV": 0.0}, "measured": ["Measured: band gap 0 eV (a metal, no gap)."], "ground_state": {"method": "r²SCAN", "program": "dft", "energy_above_hull_meV_per_atom": 8, "band_gap_eV": 0.0, "band_gap_with_spin_orbit_eV": 0.0, "magnetic_order": "ferrimagnetic", "kind_of_order_is_decided_in_this_method": false}, "notes_on_the_results": {"notes": ["Neither spin has a gap at the Fermi level in HSE06.", "The moments change markedly in HSE06: one on Yb is 0.00 μB, against 0.33 μB in r²SCAN.", "The remaining notes are on the crystal's structure and ground state.", "The crystal lies 8 meV per atom above another structure of this formula, one built by analogy with a form of HoPdGe, in space group Pmmn.", "The magnetic order is undecided, since the lowest states are too close to rank with confidence. DFT often gives a metal weak moments that the real one lacks, so this one's may not be real.", "Spin–orbit coupling takes the ground state's density of states at the Fermi level from 1.23 to 2.50 per eV per atom. So large a change may come from a sharp peak, and is then unreliable.", "Spin–orbit coupling takes the ground state's largest spin moment from 0.33 to 0.15 μB."]}, "run_times": {"this_property": ["HSE06 single point with band energies (18 atoms, 48 k-points, bands at 5 k-points, spin-polarised): 12 min on 32 vCPUs (AMD EPYC)."]}}